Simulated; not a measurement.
{"formula": "BaSe", "space_group": "Fm-3m", "property": "the optical frequencies, with the atoms that move in each", "method": {"name": "lattice dynamics at Γ, starting from the crystal as relaxed in PBE+D3", "program": "our DFT code", "run_in": "PBE+D3", "as_run": ["Our DFT code calculated the vibrations at Γ by perturbation theory in PBE+D3, for the relaxed crystal."], "in_general": "The harmonic frequencies at the zone centre of the primitive cell are calculated in the ground state's own method and magnetic order, for a metal or an insulator. They leave out the longitudinal shift, anharmonicity and the rest of the zone, so they can't show that a crystal is stable. Against 15 or more crystals' measurements, r²SCAN's and HSE06's highest frequency was typically 2 or 3% off, more if soft. Our DFT code gives the force constants, or VASP the forces on displaced atoms, from which our own scripts take them. The scripts impose the crystal's symmetry and the acoustic sum rule, and find the modes."}, "notes": ["Our DFT code calculated the vibrations at Γ by perturbation theory in PBE+D3, for the relaxed crystal."], "values": {"lowest_optical_vibration_at_Γ_in_cm⁻¹": 108, "highest_vibration_at_Γ_without_the_longitudinal_shift_in_cm⁻¹": 108}, "structure": {"cell": {"a": 6.578}, "sites": [["Ba", "4a", 0, 0, 0], ["Se", "4b", 0.5, 0.5, 0.5]], "relaxed_in": "PBE+D3", "starting_structure": "a measured one from the Crystallography Open Database"}, "notes_on_the_results": {"notes": ["Optical vibrations at Γ in cm⁻¹: 108 (×3). Its kinetic energy is 63% Se and 37% Ba. In a polar crystal these are the transverse frequencies.", "Each element's frequency in cm⁻¹, if one of its atoms moved in every primitive cell, all in step, with the other atoms held, as a root mean square over sites and directions: Ba 65 and Se 86. The root mean square of all the frequencies at Γ, with the three acoustic ones as zero, is 76 cm⁻¹."]}, "run_times": {"this_calculation": ["Our DFT code, PBE+D3 DFPT Γ-point phonons with their ground state (2 atoms, 6×6×6 k-mesh): 24 s on 4 vCPUs (Intel Xeon)."]}}